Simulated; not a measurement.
{"formula": "SrCuAsSe3", "space_group": "P2_1/m", "property": "effective masses", "method": {"name": "r²SCAN without spin–orbit coupling or phonons, as the bare bands' conductivity masses, averaged over each edge's carriers at 300 K", "program": "The DFT code and BoltzTraP2 26.3.1", "known_error": "Our tests don't cover masses that fail their checks, or that are from a gap under 0.1 eV."}, "notes": ["Carrier masses, by BoltzTraP2 on the DFT code's bands in r²SCAN without spin–orbit coupling, whose gap is 0.08 eV. They are averaged over the carriers in all of a band edge's valleys at 300 K, with one relaxation time. Below, k is in the reciprocal axes of the conventional cell. The figures in these notes are only a guide, and aren't given as values.", "Values are capped at 50 mₑ. A heavier mass is only rough, and the interpolation's noise can make it far too light.", "The remaining notes are on the crystal's structure and ground state.", "r²SCAN puts Cu's and Ag's filled d levels too high, so such a compound's gap is typically 0.6 to 1.1 eV too narrow, and can close."], "caution": "Some of these results are doubtful; see the notes after them.", "values": {"electron_mass_mₑ": null, "hole_mass_mₑ": null}, "structure": {"cell": {"a": 8.336, "b": 3.995, "c": 8.845, "beta": 104.24}, "sites": [["Sr", "2e", 0.1885, 0.25, 0.2541], ["Cu", "2e", 0.0723, 0.25, 0.5815], ["As", "2e", 0.667, 0.25, 0.1427], ["Se", "2e", 0.1191, 0.25, 0.8739], ["Se", "2e", 0.5554, 0.25, 0.8424], ["Se", "2e", 0.7686, 0.25, 0.4728]], "relaxed_in": "r²SCAN", "starting_structure": "a calculated one from the Alexandria database"}, "ground_state": {"method": "r²SCAN", "program": "dft", "energy_above_hull_meV_per_atom": 96, "magnetic_order": "none"}, "notes_on_the_results": {"notes": ["Electrons, whose edge lies at the zone-boundary point k = (0.5, 0, 0): 0.12 mₑ along b, 0.45 at 6° from a and 5.36 at 6° from the normal to the ab plane, with a harmonic mean of 0.28. Their density-of-states mass, with all bands and valleys, is 0.58 mₑ. At the edge's own wavevector, the next band lies 0.74 eV higher. Among the states within 0.1 eV of the edge, that vertical distance falls to about 0.64 eV.", "Holes, whose edge lies at Γ: 0.40 mₑ along b, 15.3 along a and 58 normal to the ab plane, with a harmonic mean of 1.17. Their density-of-states mass, with all bands and valleys, is 4.08 mₑ. At the edge's own wavevector, the next band lies 0.50 eV lower. Among the states within 0.1 eV of the edge, that vertical distance falls to about 0.37 eV.", "With a gap under 0.1 eV the masses are unsure, since a slight error in the levels could close it, or change a light mass greatly."]}, "run_times": {"this_property": ["r²SCAN single point with band energies, 6 runs (12 atoms, 80 k-points): from 12 s (bands at 56 k-points) to 23 s (bands at 320 k-points) on 16 vCPUs (AMD EPYC), summing to 1.8 min.", "r²SCAN single point with band energies (12 atoms, 80 k-points, bands at 1 k-point): 17 s on 4 vCPUs (AMD EPYC).", "BoltzTraP2, band interpolation and Boltzmann transport (12 atoms, 3 bands, 695 irreducible k-points): 32 s on 4 vCPUs (AMD EPYC).", "Together these used 32 vCPU-minutes."]}}